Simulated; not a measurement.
{"formula": "AgIr5S8", "space_group": "F-43m", "property": "orbital make-up of the electronic states", "method": {"name": "r²SCAN, with Löwdin's projections of the states", "program": "our DFT code", "known_error": "In our tests on 61 crystals, our DFT code and VASP agreed within 0.05 eV on a centre and 1 point on a share nine times in ten, but another choice of orbitals often changes a share by 10 to 60% of itself, and typically moves a centre by 0.1 eV, or by 0.3 for an early metal's d and 0.7 for a metal's p."}, "notes": ["Our DFT code projects the states on free atoms' orbitals, made orthogonal by Löwdin's method, and our own script averages over energy, so counts and shares are approximate.", "A shell's centre is the mean energy of the middle 80% of its filled states, over all its element's atoms, and its marks are the means around their 10% and 90% points. Its count includes its share of the bonds, so a formally empty shell has one too.", "Energies are from the Fermi level, and states are counted down to −12 eV, or −17 for S 3p. A shell may have gaps between its marks, so its centre is a mean and needn't be a level. Weight in a distant band can pull a mark far out, and the centre too.", "Densities of states are of both spins, and are converged to about 5%, except beside narrow peaks and in dips. Those at the Fermi level are averaged over about 0.1 eV, so beside a steep edge they take in its tail.", "The rest of the states lies in shells that aren't named, such as most elements' outer s, or in no orbital, as between the atoms. Most metals' empty p shells aren't projected on, so their neighbours' counts and shares take in part of that weight.", "These states are calculated without spin–orbit coupling, which would split Ir 5d.", "The remaining notes are on the crystal's structure and ground state.", "The magnetic orders were compared without spin–orbit coupling, which is strong on Ir, and can change which is lowest.", "r²SCAN can give a metal moments that are too large, or that the real one lacks, and can choose the wrong order."], "caution": "The crystal's structure or ground state is in some doubt; see the notes after the results.", "structure": {"cell": {"a": 9.994}, "sites": [["Ag", "4a", 0, 0, 0], ["Ir", "4c", 0.25, 0.25, 0.25], ["Ir", "16e", 0.6263, 0.6263, 0.6263], ["S", "16e", 0.3855, 0.3855, 0.3855], ["S", "16e", 0.8594, 0.8594, 0.8594]], "relaxed_in": "r²SCAN", "starting_structure": "a calculated one from the Alexandria database"}, "values": {"filled_shells": {"Ag 4d": {"electrons_per_atom": 9.7, "centre_eV": -4.32, "lower_mark_eV": -6.1, "upper_mark_eV": -2.5}, "Ir 5d": {"electrons_per_atom": 7.6, "centre_eV": -3.1, "lower_mark_eV": -6.3, "upper_mark_eV": -0.9}, "S 3p": {"electrons_per_atom": 4.4, "centre_eV": -4.84, "lower_mark_eV": -7.1, "upper_mark_eV": -1.3}}, "states_at_the_fermi_level_per_eV_per_atom": 0.42, "mean_states_per_eV_per_atom_in_ranges_from_the_fermi_level": {"−1.5 to 0 eV": 0.62, "−0.3 to 0 eV": 0.34, "0 to 0.3 eV": 0.42, "0 to 1.5 eV": 0.2}, "shares_at_the_fermi_level_percent": {"S 3p": 47, "Ir 5d": 43, "Ag 4d": 3, "the rest": 7}, "states_at_the_fermi_level_per_eV_per_atom_of_its_element": {"Ag 4d": 0.15, "Ir 5d": 0.51, "S 3p": 0.34}}, "ground_state": {"method": "r²SCAN", "program": "our DFT code", "energy_above_hull_meV_per_atom": 104, "magnetic_order": "ferromagnetic"}, "notes_on_the_results": {"notes": ["Within 1.5 eV of the Fermi level the density of states, per eV and atom and averaged over about 0.1 eV, is highest (0.84) at −1.15 eV. Unaveraged, it is under 0.002, as in a gap or a very light band, from about +0.62 to +1.17 eV.", "The remaining notes are on the crystal's structure and ground state.", "The Ir ions lie on a symmetry axis and, by a rough count from the net moment, may have their d level partly filled. Uniform strains that split it led to no clearly lower state, but no run started from a Jahn–Teller distortion that alternates from ion to ion. So r²SCAN could have missed a gap that needs such a distortion, or an order of the orbitals or charges."]}, "run_times": {"this_property": ["Our DFT code, r²SCAN single point with density of states (14 atoms, 6×6×6 k-mesh, 12×12×12 k-mesh for the density of states, spin-polarised): 44 s on 16 vCPUs (AMD EPYC)."]}}